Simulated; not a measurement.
{"formula": "RbAuI3", "space_group": "C2/m", "property": "each d shell's own U and V, and the gap and moments with them", "method": {"name": "linear response for U and V, starting from the crystal as relaxed in r²SCAN+rVV10", "program": "dft", "settings": {"element": "Au"}, "run_in": "PBEsol+U+V", "as_run": ["The DFT code calculated U and V by linear response in PBEsol, without spin and with no atom moved, and repeated that until they were self-consistent."], "by_quantity": ["band gap: PBEsol with its own U and V"], "in_general": "U, the repulsion within a d shell, and V, that with the ligands' p shells, come from their occupations' response to shifted levels, self-consistently in PBEsol, on the ground state's structure and magnetic order. A U belongs to its functional and orbitals, here the 2+ ions'. Gaps missed measured ones by 0.7 eV on average. A 3d oxide's valence top can be falsely O p, as in LiCoO₂. The DFT code calculates the states, their responses and each U and V. Our own scripts take means, gaps and orbitals' shares from its outputs, and the middle of any V that it gives only as a range.", "caveats": ["U and V are calculated, but the orbitals on which they act were chosen here partly for giving gaps nearer to some measured ones, perhaps including this crystal's."]}, "notes": ["The DFT code calculated U and V by linear response in PBEsol, without spin and with no atom moved, and repeated that until they were self-consistent."], "values": {"mean_U_by_linear_response_in_eV": 7.85, "mean_V_to_the_ligands_by_linear_response_in_eV": 0.01, "band_gap_by_PBEsol+U+V_in_eV": 0.26, "largest_moment_of_an_atom_by_PBEsol+U+V_in_μB": 0, "d_share_of_the_valence-band_top_by_PBEsol+U+V_in_%": 12}, "structure": {"cell": {"a": 13.411, "b": 7.923, "c": 8.559, "beta": 119.11}, "sites": [["Rb", "4i", 0.2265, 0, 0.7223], ["Au", "2a", 0, 0, 0], ["Au", "2d", 0, 0.5, 0.5], ["I", "4i", 0.2221, 0, 0.1485], ["I", "8j", 0.0355, 0.2625, 0.3094]], "relaxed_in": "r²SCAN+rVV10", "starting_structure": "a measured one from the Crystallography Open Database"}, "notes_on_the_results": {"notes": ["U: Au2 7.85 eV. V: Au–I −0.06 eV at 2.68 Å and 0.14 eV at 3.47 Å.", "The d shell is full on Au1, which gets no U, since a full shell barely responds. Where the same element also has open shells, the full ones' bonds keep a V, of −0.60 to 0.39 eV.", "Raising the d levels of one Au atom drives electrons out of its shell at 0.0829 per eV with the potential held, and at 0.0499 once the other electrons have responded. U is roughly the difference of those two rates' reciprocals.", "Occupations of the natural d orbitals, out of 1: Au2, 9.62 electrons, 0.99 × 4, 0.87 of each spin; Au1, 9.56 electrons, 0.98 × 3, 0.95, 0.88 of each spin.", "Band gap: U and V give 0.26 eV, the same U alone gives 0.24 eV, and plain PBEsol gives 0.49 eV. A U lowers any orbital that bonding has more than half filled, even a formally empty one, and so can narrow a gap.", "Within 0.3 eV of the k-mesh's band edges, the valence band is 80% I p and 12% Au d, and the conduction band 79% I p and 17% Au d. Here d is counted on the 2+ ions' orbitals."]}, "run_times": {"this_calculation": ["PBEsol+U+V self-consistent Hubbard parameters by DFPT with ground states and bands (10 atoms, 6 k-points, 3-point q-mesh): 4.5 min on 16 vCPUs (Intel Xeon)."]}}